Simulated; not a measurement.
{"series": "HfO2 with 2 X on cation sites and 3 anion vacancies, in a cell of 32 formula units, stress-free", "what_changes": "the element X", "about": "These values are gathered from the members' own records, and the series may have further members that aren't given here. A pair of members is compared in the methods that have both. The methods disagree on it if two put it in opposite orders, each by more than any stated margin, and it's otherwise too close to tell if one is within that margin. Signs are counted likewise. A percentage is null where the mean size is within the margin. Agreement between methods doesn't show that they're right.", "quantities": [{"quantity": "the monoclinic (P2₁/c) phase's energy over the polar phase's, in meV per formula unit", "methods_and_checks": ["DFT, from structures that the learned potential PET-MAD proposed. Each semilocal functional has its own relaxations, and any other method is a single point on those of r²SCAN+rVV10. The nearest checks against measurements follow, for r²SCAN+rVV10. The tetragonal phase's energy over the monoclinic's at 0 K, against the heats of that change in hot HfO2 and ZrO2: 28% too high on 2 values (mark 30%); the change is 98% off. This missed our marks. Whether the dopants with which one lab found a high remanent polarisation (Y, La, Sr, Ba, Nd, Sm and Er) favour polar over monoclinic HfO2, at 6.25%, more than those with a low one (Al, Ga, In, Mg, Co and Ni): 42 of 42 pairs go the right way. This met our marks. The order within either group wasn't tested. Which way HfO2's phases move with more Y, Sr, Ba, Mg or Ce, against experiment: 5 of 6 go the right way. This met our marks. The wrong one is Mg's."], "members": [{"member": "Li", "r²SCAN": -55.2, "LDA": -43.3, "HSE06": -62.9}, {"member": "Na", "r²SCAN": -49.5, "PBEsol": -47.5, "LDA": -36.4, "HSE06": -57.5}, {"member": "K", "note": "Its own record lists a doubt. The cell that is listed as the polar phase is strongly distorted, and lies 33% of the way to the antipolar phase.", "r²SCAN": -50.4, "PBEsol": -48.6, "LDA": -36.1, "HSE06": -59.2}, {"member": "Ag", "r²SCAN": -52.9, "PBEsol": -53.0, "LDA": -43.3, "HSE06": -60.8}]}, {"quantity": "the tetragonal (P4₂/nmc) phase's energy over the polar phase's, in meV per formula unit", "methods_and_checks": ["DFT, from structures that the learned potential PET-MAD proposed. Each semilocal functional has its own relaxations, and any other method is a single point on those of r²SCAN+rVV10. The nearest checks against measurements follow, for r²SCAN+rVV10. The tetragonal phase's energy over the monoclinic's at 0 K, against the heats of that change in hot HfO2 and ZrO2: 28% too high on 2 values (mark 30%); the change is 98% off. This missed our marks. Whether the dopants with which one lab found a high remanent polarisation (Y, La, Sr, Ba, Nd, Sm and Er) favour polar over monoclinic HfO2, at 6.25%, more than those with a low one (Al, Ga, In, Mg, Co and Ni): 42 of 42 pairs go the right way. This met our marks. The order within either group wasn't tested. Which way HfO2's phases move with more Y, Sr, Ba, Mg or Ce, against experiment: 5 of 6 go the right way. This met our marks. The wrong one is Mg's."], "members": [{"member": "Li", "note": "Its own record lists a doubt. The cell that is listed as tetragonal is so only on average. It has distorted with the cell's own period, and only 48% of the Hf and Zr that could have eight bonds keep them. An undistorted tetragonal phase would lie higher.", "r²SCAN": -28.7, "PBEsol": -32.2, "LDA": -38.9, "HSE06": -33.5}, {"member": "Na", "note": "Its own record lists a doubt. The cell that is listed as tetragonal is so only on average. It has distorted with the cell's own period, and only 32% of the Hf and Zr that could have eight bonds keep them. An undistorted tetragonal phase would lie higher.", "r²SCAN": -40.0, "PBEsol": -42.2, "LDA": -48.0, "HSE06": -42.4}, {"member": "K", "note": "Its own record lists a doubt. The cell that is listed as the polar phase is strongly distorted, and lies 33% of the way to the antipolar phase. The cell that is listed as tetragonal is so only on average. It has distorted with the cell's own period, and only 37% of the Hf and Zr that could have eight bonds keep them. An undistorted tetragonal phase would lie higher.", "r²SCAN": -53.2, "PBEsol": -53.8, "LDA": -59.6, "HSE06": -58.5}, {"member": "Ag", "note": "Its own record lists a doubt. The cell that is listed as tetragonal is so only on average. It has distorted with the cell's own period, and only 37% of the Hf and Zr that could have eight bonds keep them. An undistorted tetragonal phase would lie higher.", "r²SCAN": -15.3, "PBEsol": -14.8, "LDA": -19.9, "HSE06": -22.6}]}, {"quantity": "the polar phase's gap, in eV", "methods_and_checks": ["DFT, from structures that the learned potential PET-MAD proposed. Each semilocal functional has its own relaxations, and any other method is a single point on those of r²SCAN+rVV10. The gap counts a defect's level. The nearest checks against measurements follow. The HSE06 gap, against a film of Hf0.5Zr0.5O2: 6% too high on 1 value (mark 10%). This met our marks."], "members": [{"member": "Li", "r²SCAN+rVV10": 4.47, "r²SCAN": 4.53, "PBEsol": 4.03, "LDA": 3.99, "HSE06": 5.67}, {"member": "Na", "r²SCAN+rVV10": 4.38, "r²SCAN": 4.45, "PBEsol": 3.93, "LDA": 3.91, "HSE06": 5.56}, {"member": "K", "note": "Its own record lists a doubt. The cell that is listed as the polar phase is strongly distorted, and lies 33% of the way to the antipolar phase.", "r²SCAN+rVV10": 4.34, "r²SCAN": 4.33, "PBEsol": 3.81, "LDA": 3.79, "HSE06": 5.53}, {"member": "Ag", "r²SCAN+rVV10": 2.82, "r²SCAN": 2.88, "PBEsol": 2.38, "LDA": 2.31, "HSE06": 3.94}], "agreement": {"margin": 0.03, "all methods": {"on_each_member's_sign": {"agree": 4, "disagree": 0}, "on_each_pair's_order": {"agree": 5, "disagree": 0, "too_close_to_tell": 1}}, "r²SCAN against r²SCAN+rVV10": {"on_each_member's_sign": {"agree": 4, "disagree": 0}, "on_each_pair's_order": {"agree": 6, "disagree": 0}, "mean_difference": 0.045, "mean_absolute_difference_as_percent_of_the_mean_size": 1.2, "mean_absolute_difference_in_changes_between_members_as_percent_of_their_mean_size": 4.8}, "PBEsol against r²SCAN+rVV10": {"on_each_member's_sign": {"agree": 4, "disagree": 0}, "on_each_pair's_order": {"agree": 6, "disagree": 0}, "mean_difference": -0.465, "mean_absolute_difference_as_percent_of_the_mean_size": 11.6, "mean_absolute_difference_in_changes_between_members_as_percent_of_their_mean_size": 5.6}, "LDA against r²SCAN+rVV10": {"on_each_member's_sign": {"agree": 4, "disagree": 0}, "on_each_pair's_order": {"agree": 6, "disagree": 0}, "mean_difference": -0.502, "mean_absolute_difference_as_percent_of_the_mean_size": 12.6, "mean_absolute_difference_in_changes_between_members_as_percent_of_their_mean_size": 5.4}, "HSE06 against r²SCAN+rVV10": {"on_each_member's_sign": {"agree": 4, "disagree": 0}, "on_each_pair's_order": {"agree": 5, "disagree": 0, "too_close_to_tell": 1}, "mean_difference": 1.17, "mean_absolute_difference_as_percent_of_the_mean_size": 29.3, "mean_absolute_difference_in_changes_between_members_as_percent_of_their_mean_size": 5.0}}}, {"quantity": "the barrier to uniform reversal by the tetragonal structure, in meV per formula unit", "methods_and_checks": ["DFT, from structures that the learned potential PET-MAD proposed. Each semilocal functional has its own relaxations, and any other method is a single point on those of r²SCAN+rVV10. A barrier is its top over the starting state, so it leaves out the larger climb from any lower structure on the way. Barriers have no measured values. The nearest checks against measurements follow, for r²SCAN+rVV10. The steepest slope of a uniform reversal's energy against its polarisation, on the route where it's least, against the coercive fields along c of (111) HfO2 films with Ce, Y or Zr: 7.7 times as large on 5 values (mark 50%). This missed our marks. Films switch by nuclei and moving walls."], "members": [{"member": "Li", "r²SCAN+rVV10": 24.5, "r²SCAN": 22.3, "PBEsol": 21.6, "LDA": 22.6, "HSE06": 19.8}, {"member": "Na", "note": "Its own record lists a doubt. In r²SCAN+rVV10 the band by the tetragonal structure passes through a structure 24 meV per formula unit below both polar states. The barrier that is given counts from the start, and the climb out of that structure is larger.", "r²SCAN+rVV10": 15.3, "r²SCAN": 14.2, "PBEsol": 13.8, "LDA": 14.6, "HSE06": 11.3}, {"member": "K", "note": "No value, as the reversed state relaxed to a structure nearer to the tetragonal phase."}, {"member": "Ag", "r²SCAN+rVV10": 30.5, "PBEsol": 30.6, "LDA": 26.4, "HSE06": 26.7}]}, {"quantity": "the barrier to uniform reversal across the cation planes, in meV per formula unit", "methods_and_checks": ["DFT, from structures that the learned potential PET-MAD proposed. Each semilocal functional has its own relaxations, and any other method is a single point on those of r²SCAN+rVV10. A barrier is its top over the starting state, so it leaves out the larger climb from any lower structure on the way. Barriers have no measured values. The nearest checks against measurements follow, for r²SCAN+rVV10. The steepest slope of a uniform reversal's energy against its polarisation, on the route where it's least, against the coercive fields along c of (111) HfO2 films with Ce, Y or Zr: 7.7 times as large on 5 values (mark 50%). This missed our marks. Films switch by nuclei and moving walls."], "members": [{"member": "Li", "r²SCAN+rVV10": 175.9, "r²SCAN": 182.0, "PBEsol": 170.3, "LDA": 172.5, "HSE06": 194.7}, {"member": "Na", "r²SCAN+rVV10": 182.0, "r²SCAN": 186.5, "PBEsol": 176.3, "LDA": 180.3, "HSE06": 199.8}, {"member": "K", "note": "No value, as the reversed state relaxed to a structure nearer to the antipolar phase."}, {"member": "Ag", "r²SCAN+rVV10": 180.5, "r²SCAN": 187.1, "PBEsol": 175.4, "LDA": 176.6, "HSE06": 200.7}], "agreement": {"margin": 2.0, "all methods": {"on_each_member's_sign": {"agree": 3, "disagree": 0}, "on_each_pair's_order": {"agree": 2, "disagree": 0, "too_close_to_tell": 1}}, "r²SCAN against r²SCAN+rVV10": {"on_each_member's_sign": {"agree": 3, "disagree": 0}, "on_each_pair's_order": {"agree": 2, "disagree": 0, "too_close_to_tell": 1}, "mean_difference": 5.73, "mean_absolute_difference_as_percent_of_the_mean_size": 3.2, "mean_absolute_difference_in_changes_between_members_as_percent_of_their_mean_size": 34.4}, "PBEsol against r²SCAN+rVV10": {"on_each_member's_sign": {"agree": 3, "disagree": 0}, "on_each_pair's_order": {"agree": 2, "disagree": 0, "too_close_to_tell": 1}, "mean_difference": -5.47, "mean_absolute_difference_as_percent_of_the_mean_size": 3.0, "mean_absolute_difference_in_changes_between_members_as_percent_of_their_mean_size": 9.8}, "LDA against r²SCAN+rVV10": {"on_each_member's_sign": {"agree": 3, "disagree": 0}, "on_each_pair's_order": {"agree": 2, "disagree": 0, "too_close_to_tell": 1}, "mean_difference": -3.0, "mean_absolute_difference_as_percent_of_the_mean_size": 1.7, "mean_absolute_difference_in_changes_between_members_as_percent_of_their_mean_size": 36.1}, "HSE06 against r²SCAN+rVV10": {"on_each_member's_sign": {"agree": 3, "disagree": 0}, "on_each_pair's_order": {"agree": 2, "disagree": 0, "too_close_to_tell": 1}, "mean_difference": 18.9, "mean_absolute_difference_as_percent_of_the_mean_size": 10.5, "mean_absolute_difference_in_changes_between_members_as_percent_of_their_mean_size": 39.3}}}, {"quantity": "the barrier on the lowest free path found, in meV per formula unit", "methods_and_checks": ["DFT, from structures that the learned potential PET-MAD proposed. Each semilocal functional has its own relaxations, and any other method is a single point on those of r²SCAN+rVV10. A barrier is its top over the starting state, so it leaves out the larger climb from any lower structure on the way. On a free path the rows of atoms needn't reverse in step, so its barrier depends on the cell's size. The main method is r²SCAN+rVV10. The other methods have only the saddle that is highest in the main one. Barriers have no measured values. The nearest checks against measurements follow, for r²SCAN+rVV10. The steepest slope of a uniform reversal's energy against its polarisation, on the route where it's least, against the coercive fields along c of (111) HfO2 films with Ce, Y or Zr: 7.7 times as large on 5 values (mark 50%). This missed our marks. Films switch by nuclei and moving walls."], "members": [{"member": "Li", "note": "Not every route had a reversed state to search towards.", "r²SCAN+rVV10": 15.2, "r²SCAN": 14.0, "PBEsol": 13.4, "LDA": 13.6, "HSE06": 11.1}, {"member": "Na", "note": "Not every route had a reversed state to search towards. Its own record lists a doubt. In PET-MAD the free path passes through a structure 20 meV per formula unit below both polar states. The barrier that is given counts from the start, and the climb out of that structure is larger. On the free path HSE06 has only a point at the r²SCAN+rVV10 top, and is much lower there. Its own top may lie elsewhere on that path and be higher.", "r²SCAN+rVV10": 10.7, "r²SCAN": 9.2, "PBEsol": 9.6, "LDA": 10.2, "HSE06": 6.6}, {"member": "K", "note": "No value, for a reason that its own record gives."}, {"member": "Ag", "note": "Not every route had a reversed state to search towards. Its own record lists a doubt. On the free path HSE06 has only a point at the r²SCAN+rVV10 top, and is much lower there. Its own top may lie elsewhere on that path and be higher.", "r²SCAN+rVV10": 19.4, "r²SCAN": 17.9, "PBEsol": 17.8, "LDA": 17.6, "HSE06": 13.2}], "agreement": {"margin": 2.0, "all methods": {"on_each_member's_sign": {"agree": 3, "disagree": 0}, "on_each_pair's_order": {"agree": 3, "disagree": 0}}, "r²SCAN against r²SCAN+rVV10": {"on_each_member's_sign": {"agree": 3, "disagree": 0}, "on_each_pair's_order": {"agree": 3, "disagree": 0}, "mean_difference": -1.4, "mean_absolute_difference_as_percent_of_the_mean_size": 9.3, "mean_absolute_difference_in_changes_between_members_as_percent_of_their_mean_size": 3.4}, "PBEsol against r²SCAN+rVV10": {"on_each_member's_sign": {"agree": 3, "disagree": 0}, "on_each_pair's_order": {"agree": 3, "disagree": 0}, "mean_difference": -1.5, "mean_absolute_difference_as_percent_of_the_mean_size": 9.9, "mean_absolute_difference_in_changes_between_members_as_percent_of_their_mean_size": 8.0}, "LDA against r²SCAN+rVV10": {"on_each_member's_sign": {"agree": 3, "disagree": 0}, "on_each_pair's_order": {"agree": 3, "disagree": 0}, "mean_difference": -1.3, "mean_absolute_difference_as_percent_of_the_mean_size": 8.6, "mean_absolute_difference_in_changes_between_members_as_percent_of_their_mean_size": 14.9}, "HSE06 against r²SCAN+rVV10": {"on_each_member's_sign": {"agree": 3, "disagree": 0}, "on_each_pair's_order": {"agree": 3, "disagree": 0}, "mean_difference": -4.8, "mean_absolute_difference_in_changes_between_members_as_percent_of_their_mean_size": 24.1}}}, {"quantity": "the polarisation that reverses by the tetragonal structure, in μC/cm²", "methods_and_checks": ["DFT, from structures that the learned potential PET-MAD proposed. Each semilocal functional has its own relaxations, and any other method is a single point on those of r²SCAN+rVV10. The nearest checks against measurements follow, for r²SCAN+rVV10. The polarisation by the tetragonal route, against spontaneous ones inferred from Y-doped HfO2 films: 12% off on 3 values (mark 20%). This met our marks. That polarisation, against √3 times the remanent one of (111) HfO2 films with Ce, Y or Zr: 2.1 times as large on 5 values (mark 20%); the changes are 46% off; 2 of 2 go the right way. This missed our marks. A remanent value counts only the part of a film that is polar and switches."], "members": [{"member": "Li", "r²SCAN+rVV10": 40.1, "r²SCAN": 39.3, "PBEsol": 40.6, "LDA": 41.8}, {"member": "Na", "r²SCAN+rVV10": 37.3, "r²SCAN": 33.5, "PBEsol": 37.9, "LDA": 38.7}, {"member": "K", "note": "No value, as the reversed state relaxed to a structure nearer to the tetragonal phase."}, {"member": "Ag", "r²SCAN+rVV10": 39.8, "r²SCAN": 38.4, "LDA": 42.0}]}, {"quantity": "the polarisation that reverses across the cation planes, in μC/cm²", "methods_and_checks": ["DFT, from structures that the learned potential PET-MAD proposed. Each semilocal functional has its own relaxations, and any other method is a single point on those of r²SCAN+rVV10. The nearest checks against measurements follow, for r²SCAN+rVV10. The polarisation by the tetragonal route, against spontaneous ones inferred from Y-doped HfO2 films: 12% off on 3 values (mark 20%). This met our marks. That polarisation, against √3 times the remanent one of (111) HfO2 films with Ce, Y or Zr: 2.1 times as large on 5 values (mark 20%); the changes are 46% off; 2 of 2 go the right way. This missed our marks. A remanent value counts only the part of a film that is polar and switches."], "members": [{"member": "Li", "r²SCAN+rVV10": 69.7, "r²SCAN": 69.7, "PBEsol": 69.3, "LDA": 70.4}, {"member": "Na", "r²SCAN+rVV10": 67.8, "r²SCAN": 68.0, "PBEsol": 67.2, "LDA": 68.3}, {"member": "K", "note": "No value, as the reversed state relaxed to a structure nearer to the antipolar phase."}, {"member": "Ag", "r²SCAN+rVV10": 65.0, "r²SCAN": 65.5, "PBEsol": 64.6, "LDA": 65.2}], "agreement": {"margin": 0.3, "all methods": {"on_each_member's_sign": {"agree": 3, "disagree": 0}, "on_each_pair's_order": {"agree": 3, "disagree": 0}}, "r²SCAN against r²SCAN+rVV10": {"on_each_member's_sign": {"agree": 3, "disagree": 0}, "on_each_pair's_order": {"agree": 3, "disagree": 0}, "mean_difference": 0.233, "mean_absolute_difference_as_percent_of_the_mean_size": 0.3, "mean_absolute_difference_in_changes_between_members_as_percent_of_their_mean_size": 10.6}, "PBEsol against r²SCAN+rVV10": {"on_each_member's_sign": {"agree": 3, "disagree": 0}, "on_each_pair's_order": {"agree": 3, "disagree": 0}, "mean_difference": -0.467, "mean_absolute_difference_as_percent_of_the_mean_size": 0.7, "mean_absolute_difference_in_changes_between_members_as_percent_of_their_mean_size": 4.3}, "LDA against r²SCAN+rVV10": {"on_each_member's_sign": {"agree": 3, "disagree": 0}, "on_each_pair's_order": {"agree": 3, "disagree": 0}, "mean_difference": 0.467, "mean_absolute_difference_as_percent_of_the_mean_size": 0.7, "mean_absolute_difference_in_changes_between_members_as_percent_of_their_mean_size": 10.6}}}]}